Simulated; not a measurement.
{"series": "The (101) twin boundary in monoclinic crystals", "what_changes": "the crystal", "about": "These values are gathered from the members' own records, and the series may have further members that aren't given here. A pair of members is compared in the methods that have both. The methods disagree on it if two put it in opposite orders, each by more than any stated margin, and it's otherwise too close to tell if one is within that margin. Signs are counted likewise. A percentage is null where the mean size is within the margin. Agreement between methods doesn't show that they're right.", "quantities": [{"quantity": "the boundary's energy, in J/m²", "methods_and_checks": ["DFT at 0 K in the DFT code, on the lowest form that a search with potentials found, but for any that was set aside. r²SCAN relaxed it, and HSE06 and PBEsol are single points, scaled to their own bulk volumes. The boundary has the crystal's own composition. The parted faces keep the boundary's repeat, or a small multiple of it, with no larger reconstruction, and may keep part of the boundary. A larger repeat or a further search may find a weaker cut. Too few measurements could be compared to pass or fail our energies of oxides' boundaries. The mean error of r²SCAN was 0.83 J/m² for 2 loosely measured polycrystals, MgO and Al₂O₃ (45% of their size). Two or three ordered boundaries stood for each."], "members": [{"member": "HfO2", "r²SCAN": 0.624, "HSE06": 0.604, "PBEsol": 0.603}, {"member": "ZrO2", "note": "Few or none of the search's random starts led straight to this form, so a lower one may well exist.", "r²SCAN": 0.55, "HSE06": 0.546, "PBEsol": 0.538}], "agreement": {"margin": 0.02, "all methods": {"on_each_member's_sign": {"agree": 2, "disagree": 0}, "on_each_pair's_order": {"agree": 1, "disagree": 0}}, "HSE06 against r²SCAN": {"on_each_member's_sign": {"agree": 2, "disagree": 0}, "on_each_pair's_order": {"agree": 1, "disagree": 0}, "mean_difference": -0.012, "mean_absolute_difference_as_percent_of_the_mean_size": 2.0, "mean_absolute_difference_in_changes_between_members_as_percent_of_their_mean_size": 21.6}, "PBEsol against r²SCAN": {"on_each_member's_sign": {"agree": 2, "disagree": 0}, "on_each_pair's_order": {"agree": 1, "disagree": 0}, "mean_difference": -0.0165, "mean_absolute_difference_as_percent_of_the_mean_size": 2.8, "mean_absolute_difference_in_changes_between_members_as_percent_of_their_mean_size": 12.2}}}, {"quantity": "the work of separation, in J/m²", "methods_and_checks": ["DFT at 0 K in the DFT code, on the lowest form that a search with potentials found, but for any that was set aside. r²SCAN relaxed it, and HSE06 and PBEsol are single points, scaled to their own bulk volumes. The boundary has the crystal's own composition. The parted faces keep the boundary's repeat, or a small multiple of it, with no larger reconstruction, and may keep part of the boundary. A larger repeat or a further search may find a weaker cut. Too few measurements could be compared to pass or fail our energies of oxides' boundaries. The mean error of r²SCAN was 0.83 J/m² for 2 loosely measured polycrystals, MgO and Al₂O₃ (45% of their size). Two or three ordered boundaries stood for each."], "members": [{"member": "HfO2", "r²SCAN": 2.92, "HSE06": 2.68, "PBEsol": 2.74}, {"member": "ZrO2", "note": "Few or none of the search's random starts led straight to this form, so a lower one may well exist.", "r²SCAN": 2.71, "HSE06": 2.47, "PBEsol": 2.55}], "agreement": {"margin": 0.04, "all methods": {"on_each_member's_sign": {"agree": 2, "disagree": 0}, "on_each_pair's_order": {"agree": 1, "disagree": 0}}, "HSE06 against r²SCAN": {"on_each_member's_sign": {"agree": 2, "disagree": 0}, "on_each_pair's_order": {"agree": 1, "disagree": 0}, "mean_difference": -0.24, "mean_absolute_difference_as_percent_of_the_mean_size": 8.5, "mean_absolute_difference_in_changes_between_members_as_percent_of_their_mean_size": 0.0}, "PBEsol against r²SCAN": {"on_each_member's_sign": {"agree": 2, "disagree": 0}, "on_each_pair's_order": {"agree": 1, "disagree": 0}, "mean_difference": -0.17, "mean_absolute_difference_as_percent_of_the_mean_size": 6.0, "mean_absolute_difference_in_changes_between_members_as_percent_of_their_mean_size": 9.5}}}, {"quantity": "the excess volume, in Å³/Å²", "methods_and_checks": ["DFT at 0 K in the DFT code, on the lowest form that a search with potentials found, but for any that was set aside. r²SCAN relaxed it, and HSE06 and PBEsol are single points, scaled to their own bulk volumes. The boundary has the crystal's own composition. The parted faces keep the boundary's repeat, or a small multiple of it, with no larger reconstruction, and may keep part of the boundary. A larger repeat or a further search may find a weaker cut. Too few measurements could be compared to pass or fail our energies of oxides' boundaries. The mean error of r²SCAN was 0.83 J/m² for 2 loosely measured polycrystals, MgO and Al₂O₃ (45% of their size). Two or three ordered boundaries stood for each."], "members": [{"member": "HfO2", "r²SCAN": 0.1}, {"member": "ZrO2", "note": "Few or none of the search's random starts led straight to this form, so a lower one may well exist.", "r²SCAN": 0.1}]}]}